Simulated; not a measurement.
{"formula": "NiPS3", "space_group": "C2/m", "property": "a magnetic insulator's quasiparticle gap, and each spin's band edges", "method": {"name": "spin-polarised G₀W₀, starting from the crystal as relaxed in r²SCAN+rVV10", "program": "VASP 6.6.1; our DFT code", "settings": {"start": "r²SCAN"}, "as_run": ["G₀W₀ from r²SCAN, by VASP, on its structure and magnetic order from r²SCAN+rVV10, with the screening's full dependence on frequency and without spin–orbit coupling or phonons.", "The shifts are those of like states in self-consistent r²SCAN+U, at the edges' k-points and others near them in energy. That run has a U of 4 eV, starts from the collinear filling of the d orbitals, and tries no other."], "by_quantity": ["band gap, least direct gap: G₀W₀ from r²SCAN", "band gap: G₀W₀ from r²SCAN with spin–orbit coupling"], "spin_orbit_shift_from": {"band gap": "r²SCAN+U"}, "in_general": "One step of many-body perturbation theory corrects each spin's band edges, in the ground state's magnetic order. Multiplets and phonons are left out, as is spin–orbit coupling unless named. Against 15 magnets' measured, mostly optical gaps, G₀W₀ from r²SCAN missed by 0.35 eV on average. From HSE06 it was near for Mn²⁺, and otherwise 0.8–1.8 eV too wide. In one more, nearly gapless in r²SCAN, both were far too narrow. VASP calculates every self-energy. Our own scripts extrapolate its results in mesh and basis, carry the basis's effect from state to state by a fit, interpolate between k-points, and add spin–orbit shifts from r²SCAN+U, or else PBEsol+U.", "caveats": ["In our tests from r²SCAN on three crystals with straight Ni–O–Ni or Ni–F–Ni links, finding the basis's effect with parallel spins left the gap 0.2 to 0.35 eV too narrow.", "In tests on several magnets, a second GW code with other pseudopotentials gave gaps up to 0.6 eV wider or narrower, which the stated numerical error doesn't cover."]}, "notes": ["In our tests from r²SCAN on three crystals with straight Ni–O–Ni or Ni–F–Ni links, finding the basis's effect with parallel spins left the gap 0.2 to 0.35 eV too narrow."], "caution": "Some of these results are doubtful; see the notes after them.", "structure": {"cell": {"a": 5.806, "b": 10.053, "c": 6.628, "beta": 106.88}, "sites": [["Ni", "4g", 0, 0.1666, 0], ["P", "4i", 0.4424, 0, 0.8295], ["S", "4i", 0.2384, 0, 0.241], ["S", "8j", 0.2516, 0.3287, 0.2403]], "relaxed_in": "r²SCAN+rVV10", "starting_structure": "a calculated one from the Materials Project"}, "values": {"band_gap_by_G₀W₀_from_r²SCAN_in_eV": 2.34, "least_direct_gap_within_one_spin_by_G₀W₀_from_r²SCAN_in_eV": 2.37, "splitting_of_the_conduction_edge_between_the_spins_by_G₀W₀_from_r²SCAN_in_eV": 0, "splitting_of_the_valence_edge_between_the_spins_by_G₀W₀_from_r²SCAN_in_eV": 0, "edges_in_opposite_spins_by_G₀W₀_from_r²SCAN": false, "band_gap_of_the_r²SCAN_run_from_which_G₀W₀_starts_in_eV": 1.57, "margin_from_the_conduction_edge_up_to_the_lowest_empty_d_level_by_G₀W₀_from_r²SCAN_in_eV": 0, "band_gap_by_G₀W₀_from_r²SCAN_with_spin–orbit_coupling_in_eV": 2.33, "splitting_of_the_conduction_edge_between_the_spins_by_G₀W₀_from_r²SCAN_with_spin–orbit_coupling_in_eV": 0, "margin_from_the_conduction_edge_up_to_the_lowest_empty_d_level_by_G₀W₀_from_r²SCAN_with_spin–orbit_coupling_in_eV": 0}, "notes_on_the_results": {"notes": ["G₀W₀ from r²SCAN, by VASP, on its structure and magnetic order from r²SCAN+rVV10, with the screening's full dependence on frequency and without spin–orbit coupling or phonons.", "Band gap by G₀W₀: 2.34 eV, indirect. The least direct gap is 2.37 eV. That is in the zone of the magnetic cell, which is twice as large as the crystal's primitive cell and folds its bands. Other k-points, in another valley or along a flat band, lie so near an edge in energy that whether the gap is direct is too close to tell.", "By their charge within the atoms' spheres, at the nearest k-points that were calculated, the states at the top are 42% S p and 24% Ni d, and those at the bottom 64% Ni d and 11% S p. In these runs r²SCAN's own gap is 1.57 eV. The electrons' permittivity ε∞, in the RPA on r²SCAN's orbitals, is 6.7 on the finest mesh. The quasiparticles' weights Z are 0.73 at the top and 0.66 at the bottom.", "Convergence: meshes of 3 and 8 k-points, with the screening and the empty bands cut off at 100 eV, put the two edge states 2.79 eV apart. Extrapolating the mesh changes that by +0.02 eV, and extrapolating the basis by −0.47 eV. These steps are numerical, and only their sum is G₀W₀'s gap. The basis's effect was found on a coarse mesh, in the chemical cell with parallel spins, with cutoffs of up to 320 eV, and carried to these states by a fit on their orbitals. The gap's numerical error is about ±0.18 eV, mostly from the basis.", "With spin–orbit coupling and the spins along c, the gap is 2.33 eV. The shifts are those of like states in self-consistent r²SCAN+U, at the edges' k-points and others near them in energy. That run has a U of 4 eV, starts from the collinear filling of the d orbitals, and tries no other."], "on_the_method": {"caveats": ["Its least direct gap is in the zone of its magnetic cell, which is larger than the crystal's primitive cell and folds its bands, so an indirect gap can appear direct.", "The gap's numerical error is about ±0.18 eV, mostly from the basis."], "uncertainty_of_the_calculation": {"band gap": "0.18 eV"}}}, "run_times": {"this_calculation": ["Our DFT code, r²SCAN+rVV10 single point with band energies (20 atoms, 96 k-points, bands at 1 k-point, spin-polarised): 12 s on 16 vCPUs (AMD EPYC)."]}}